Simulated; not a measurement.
{"formula": "C9H18N2O4", "space_group": "P2_1", "property": "effective masses", "method": {"name": "r²SCAN+rVV10 without spin–orbit coupling or phonons, as the bare bands' conductivity masses, averaged over each edge's carriers at 300 K", "program": "The DFT code and BoltzTraP2 26.3.1"}, "notes": ["A carrier's mass is the harmonic mean over directions.", "The distance to the next band is the least at one k-point, among the states within 0.1 eV of the edge.", "Values are capped at 50 mₑ. A heavier mass is only rough, and the interpolation's noise can make it far too light.", "Coordinates of k are in the reciprocal axes of the conventional cell.", "The remaining notes are on the crystal's structure and ground state.", "In a crystal of molecules, the gap in r²SCAN+rVV10 was typically 35 to 45% narrower than by G₀W₀ in our tests."], "caution": "The crystal's structure or ground state is in some doubt; see the notes after the results.", "values": {"electron_mass_mₑ": 4.7, "electron_masses_by_direction_mₑ": {"along a": 2.0, "along b": 6.7, "normal to the ab plane": "over 50"}, "electron_density_of_states_mass_mₑ": 4.2, "effective_density_of_conduction_states_at_300_K_per_cm3": 2.2e+20, "conduction_bottom_at": "zone-boundary point k = (0.5, 0, −0.5)", "distance_to_the_next_conduction_band_eV": 0.03, "hole_mass_mₑ": 7.5, "hole_masses_by_direction_mₑ": {"along a": 2.9, "along b": 19, "normal to the ab plane": "over 50"}, "hole_density_of_states_mass_mₑ": 9.8, "effective_density_of_valence_states_at_300_K_per_cm3": 7.7e+20, "valence_top_at": "zone-boundary point k = (0, 0.5, 0.5)", "distance_to_the_next_valence_band_eV": 0.0}, "structure": {"cell": {"a": 5.348, "b": 6.16, "c": 17.328, "beta": 96.28}, "sites": [["C", "2a", 0.0269, -0.0044, 0.2445], ["C", "2a", 0.0814, 0.6818, 0.8071], ["C", "2a", 0.0611, 0.5, 0.9366], ["C", "2a", 0.1214, 0.2002, 0.6813], ["C", "2a", 0.2033, 0.0903, 0.3122], ["C", "2a", 0.2308, 0.6107, 0.8832], ["C", "2a", 0.2708, 0.2768, 0.5542], ["C", "2a", 0.3206, 0.1417, 0.6287], ["C", "2a", 0.3614, 0.8078, 0.9228], ["H", "2a", -0.0146, 0.346, 0.913], ["H", "2a", 0.0981, 0.1049, 0.0542], ["H", "2a", 0.0748, 0.2858, 0.1801], ["H", "2a", 0.0717, 0.2602, 0.5316], ["H", "2a", 0.1413, 0.8886, 0.2123], ["H", "2a", 0.1131, 0.8578, 0.6088], ["H", "2a", 0.2017, 0.7805, 0.7738], ["H", "2a", 0.1636, 0.4661, 0.9933], ["H", "2a", 0.224, 0.9326, 0.9337], ["H", "2a", 0.3064, 0.4474, 0.5686], ["H", "2a", 0.3383, 0.455, 0.7222], ["H", "2a", 0.3175, 0.1661, 0.4507], ["H", "2a", 0.3764, 0.4953, 0.8698], ["H", "2a", 0.3601, 0.882, 0.5547], ["H", "2a", 0.4113, 0.8094, 0.6474], ["H", "2a", 0.4946, 0.8797, 0.8866], ["H", "2a", 0.4635, 0.7635, 0.9787], ["H", "2a", 0.5124, 0.1698, 0.6554], ["O", "2a", 0.0796, 0.6008, 0.3239], ["O", "2a", 0.1225, 0.1106, 0.3771], ["O", "2a", 0.4187, 0.145, 0.2959], ["O", "2a", 0.4277, 0.2033, 0.4994], ["N", "2a", 0.1751, 0.3723, 0.7274], ["N", "2a", 0.2964, 0.9093, 0.6082]], "relaxed_in": "r²SCAN+rVV10", "starting_structure": "a measured one from the Crystallography Open Database"}, "ground_state": {"method": "r²SCAN+rVV10", "program": "dft", "energy_above_hull_meV_per_atom": 107, "magnetic_order": "none"}, "notes_on_the_results": {"notes": ["Electrons, whose edge lies at the zone-boundary point k = (0.5, 0, −0.5): 2.03 mₑ along a, 6.67 along b and 1200 normal to the ab plane, with a harmonic mean of 4.66. Their density-of-states mass, with all bands and valleys, is 4.21 mₑ. At the edge's own wavevector, the next band lies 0.11 eV higher. Among the states within 0.1 eV of the edge, that vertical distance falls to about 0.03 eV.", "Holes, whose edge lies at the zone-boundary point k = (0, 0.5, 0.5): 2.88 mₑ along a, 19.4 along b and over 6200 normal to the ab plane, with a harmonic mean of 7.52. Their density-of-states mass, with all bands and valleys, is 9.82 mₑ. Two bands meet at the edge, to within 5 meV.", "The remaining notes are on the crystal's structure and ground state.", "The crystal's relaxation moved far from the starting structure.", "Its volume ends 7% smaller than in the measured structure from which it began. The calculation leaves out thermal and zero-point expansion."], "on_the_method": {"known_error": "We have no test on crystals of molecules or on bands as narrow as its electrons' and holes', whose masses depend strongly on the functional, and whose real carriers often hop as small polarons."}}, "run_times": {"this_property": ["r²SCAN+rVV10 single point with band energies, 6 runs (66 atoms, 18 k-points): from 11 s (bands at 1 k-point) to 2.6 min (bands at 320 k-points) on 16 vCPUs (Intel Xeon), summing to 7.3 min.", "BoltzTraP2, band interpolation and Boltzmann transport (66 atoms, 9 bands, 273 irreducible k-points): 3 s on 4 vCPUs (AMD EPYC).", "Together these used 1.9 vCPU-hours."]}}